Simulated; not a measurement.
{"formula": "Ag5AuZn4", "space_group": "C2/m", "property": "Mössbauer parameters", "of": {"nucleus": "197Au"}, "method": {"name": "r²SCAN", "program": "dft", "known_error": "Those of linear gold(I) were 11 to 38% too small, and those of square-planar gold(III) up to 1.9 mm/s off, most of all where the measured one is near zero."}, "notes": ["Spin–orbit coupling is left out, which can move the gradients at and beside Au. In our tests it moved some heavy elements' by next to nothing, and Bi's in Bi₂Se₃ by over half."], "values": {"sites": {"Au": {"isomer_shift_mm_per_s": null, "quadrupole_splitting_mm_per_s": 1.27, "Vzz_1e21_V_per_m2": 11.6, "asymmetry": 0.45, "Vzz_axis": "at 86° to its shortest bond (to Zn)"}}}, "structure": {"cell": {"a": 13.986, "b": 2.897, "c": 8.33, "beta": 98.9}, "sites": [["Ag", "2a", 0, 0, 0], ["Ag", "4i", 0.3139, 0, 0.9107], ["Ag", "4i", 0.3479, 0, 0.2678], ["Au", "2c", 0, 0, 0.5], ["Zn", "4i", 0.1845, 0, 0.4155], ["Zn", "4i", 0.458, 0, 0.7389]], "relaxed_in": "r²SCAN", "starting_structure": "a calculated one from the Alexandria database"}, "ground_state": {"method": "r²SCAN", "program": "dft", "energy_above_hull_meV_per_atom": 88, "magnetic_order": "none"}, "notes_on_the_results": {"notes": ["The parameters are for atoms at rest. Velocities are for the γ ray of 77.3 keV. The splitting has the sign of eQVzz, for the ground level's tabulated quadrupole moment Q of +547 mb (Stone, IAEA, INDC(NDS)-0833, 2021).", "At Au the isomer shift comes out as +2.21 mm/s.", "By Löwdin's projections in the DFT code, Au's d orbitals hold 9.78 electrons, and dxy + dx²−y² − (dxz + dyz)/2 − dz² is −0.03, with z along the axis of Vzz. These counts move charge from anions to cations, so they compare only between sites with like neighbours, and to about 0.03 electron. A positive imbalance makes Vzz more positive, but uneven p orbitals, which aren't counted, often outweigh it.", "The isomer shift is against a source in Pt, from the density at the nucleus by a straight line that is fitted to the measured shifts of 12 sites. It misses those by nearly a fifth of their range, so the shift isn't given as a value."]}, "run_times": {"this_property": ["r²SCAN single point with electric field gradients (10 atoms, 2,560 k-points): 83 s on 16 vCPUs (Intel Xeon).", "r²SCAN single point with electric field gradients on a coarser k-mesh as a check (10 atoms, 1,344 k-points): 37 s on 16 vCPUs (Intel Xeon).", "r²SCAN single point (10 atoms, 540 k-points): 18 s on 16 vCPUs (AMD EPYC).", "Together these used 37 vCPU-minutes."]}}